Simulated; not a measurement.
{"formula": "LiRh2Be2", "space_group": "P4/mbm", "property": "plasma frequency and Fermi velocity", "method": {"name": "r²SCAN", "program": "The DFT code and BoltzTraP2 26.3.1", "known_error": "In our tests on 28 metals, its plasma frequencies missed the measured ones by 13% in the median and were mostly too high, most of all in the magnets Fe and FeSn, at 1.7 and 2.6 times the measured."}, "notes": ["BoltzTraP2 interpolated the bands from 195 irreducible k-points. The sums over the Fermi surface are at 300 K, without spin–orbit coupling. The plasma frequency is Drude's, unscreened. All electrons are taken to have one mean free path λ, which isn't calculated. Correlations that make electrons heavier are left out."], "values": {"plasma_frequency_eV": 4.55, "rms_fermi_velocity_1e5_m_per_s": 5.4, "resistivity_times_mean_free_path_1e-16_ohm_m2": 13.5, "lowest_plasma_frequency_eV": 4.36, "highest_plasma_frequency_eV": 4.92, "resistivity_times_mean_free_path_along_best_axis_1e-16_ohm_m2": 11.1, "resistivity_times_mean_free_path_along_worst_axis_1e-16_ohm_m2": 15.1}, "structure": {"cell": {"a": 6.08, "c": 2.913}, "sites": [["Li", "2a", 0, 0, 0], ["Rh", "4h", 0.1684, 0.6684, 0.5], ["Be", "4g", 0.374, 0.874, 0]], "relaxed_in": "r²SCAN", "starting_structure": "a calculated one from the Open Quantum Materials Database"}, "ground_state": {"method": "r²SCAN", "program": "dft", "energy_above_hull_meV_per_atom": 0, "magnetic_order": "none"}, "notes_on_the_results": {"notes": ["The plasma frequency is 4.36 eV in the ab plane and 4.92 along c, with a root mean square of 4.55. On their own k-mesh, these sums have 0.29 states per eV and atom at the Fermi level.", "The resistivity times λ is 15.1 × 10⁻¹⁶ Ω m² in the ab plane and 11.1 along c, with a harmonic mean of 13.5."]}, "run_times": {"this_property": ["r²SCAN single point with band energies (10 atoms, 400 k-points, bands at 84 k-points): 13 s on 4 vCPUs (Intel Xeon).", "r²SCAN single point with band energies, 2 runs (10 atoms, 400 k-points): 10 s (bands at 195 k-points) and 11 s (bands at 320 k-points) on 16 vCPUs (Intel Xeon).", "BoltzTraP2, band interpolation and Boltzmann transport, 2 runs (10 atoms, 6 bands): 7 s (195 irreducible k-points) and 9 s (84 irreducible k-points) on 4 vCPUs (Intel Xeon).", "Together these used 7.5 vCPU-minutes."]}}